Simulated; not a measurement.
{"material": "amorphous Ti₆₉Nb₁₉Hf₁₂ oxide", "nominal_atomic_percent": {"Hf": 3.88, "Nb": 6.14, "O": 67.69, "Ti": 22.29}, "how_its_cells_were_made": "The learned potential PET-MAD-S 1.6 cooled 6 melts of about 98 atoms (starting temperature 2900 to 3200 K) at 64 to 70 K/ps, with its pressure corrected to DFT's, to 45% of their starting temperature, and then to 300 K in a few ps. VASP, in r²SCAN+rVV10 without spin, then relaxed each glass's atoms and volume at 0 K. Springs kept the hot anions from pairing. So fast a quench leaves more disorder than a real glass has, and the composition may really crystallise or unmix.", "cell": "Number 1 of 6. One cell's values scatter about the glass's.", "atoms_in_the_cell": {"Hf": 4, "Nb": 6, "O": 67, "Ti": 22}, "structure": {"method": "A learned potential's quench, last relaxed in r²SCAN+rVV10 by our DFT code.", "cubic_cell_side_angstrom": 10.483, "positions_angstrom": {"Hf": [[6.7, 9.95, 4.2], [10.27, 3.98, 8.69], [7.76, 1.75, 9.37], [7.93, 3.93, 3.46]], "Nb": [[5.48, 1.47, 7.06], [3.65, 8.63, 10.3], [8.86, 5.09, 0.71], [10.19, 1.66, 1.7], [10.38, 10.11, 4.05], [2.83, 2.07, 1.86]], "O": [[9.46, 5.88, 9.34], [0.81, 3.27, 6.81], [7.85, 8.21, 8.54], [3.02, 8.78, 5.71], [9.26, 1.05, 3.28], [2.2, 9.74, 9.5], [6.89, 5.55, 7.55], [9.12, 3.29, 1.94], [1.22, 2.29, 2.8], [5.01, 6.34, 2.62], [0.05, 6.35, 5.01], [2.29, 5.9, 6.45], [3.94, 2.07, 8.31], [6.67, 0.08, 2.35], [8.32, 8.75, 1.22], [6.26, 2.87, 8.41], [4.92, 4.97, 10.41], [4.12, 0.83, 2.31], [3.36, 2.69, 0.08], [9.82, 8.3, 3.35], [0.97, 2.15, 8.92], [0.59, 1.0, 5.39], [2.48, 7.08, 3.94], [5.05, 6.86, 5.92], [6.91, 10.37, 10.16], [4.24, 4.91, 7.97], [2.04, 10.12, 3.87], [8.55, 10.01, 5.14], [5.83, 1.01, 5.17], [0.28, 10.11, 2.06], [4.13, 7.89, 8.3], [7.53, 6.55, 0.23], [1.55, 1.2, 0.63], [4.32, 10.44, 10.31], [8.39, 3.73, 9.91], [9.35, 3.59, 4.8], [2.48, 5.32, 1.7], [0.23, 4.22, 0.33], [1.66, 4.98, 8.97], [6.06, 2.28, 0.29], [0.47, 8.95, 5.56], [7.17, 5.55, 4.61], [3.74, 3.44, 2.87], [8.65, 7.55, 6.28], [4.5, 4.79, 4.73], [4.26, 10.43, 7.0], [7.05, 4.68, 1.64], [5.48, 7.96, 0.25], [1.65, 4.45, 4.26], [7.04, 0.61, 7.67], [6.4, 9.06, 6.24], [2.48, 7.07, 10.0], [3.37, 1.71, 5.2], [4.95, 8.78, 3.96], [10.34, 8.82, 9.96], [1.26, 7.68, 7.68], [1.73, 0.36, 7.49], [8.98, 5.72, 2.81], [3.11, 8.6, 1.62], [7.28, 7.93, 3.82], [5.56, 3.23, 6.13], [9.71, 10.2, 7.66], [6.33, 2.8, 3.47], [10.47, 6.69, 1.09], [9.13, 2.32, 7.92], [9.64, 5.12, 7.05], [9.28, 1.24, 0.13]], "Ti": [[5.65, 0.67, 1.0], [10.06, 8.54, 1.27], [5.38, 5.07, 6.6], [5.9, 5.97, 1.0], [2.74, 6.18, 8.16], [3.2, 8.71, 3.46], [4.63, 8.6, 6.71], [8.9, 6.9, 4.18], [0.24, 4.44, 5.5], [3.02, 5.18, 3.5], [5.84, 6.79, 4.19], [0.17, 1.51, 7.17], [7.24, 8.54, 10.26], [1.4, 5.71, 0.39], [1.45, 7.43, 5.69], [8.46, 6.37, 7.79], [4.82, 2.82, 4.38], [8.16, 9.27, 6.88], [0.69, 9.23, 8.44], [4.85, 3.34, 9.53], [2.49, 0.27, 5.71], [2.45, 1.23, 9.37]]}}, "density": {"method": "The volume that VASP's r²SCAN+rVV10 gave after the learned potential's quench.", "known_error": "It was 4% from the measured density (root mean square) in 45 oxide glasses and dense films.", "g_per_cm3": 4.9}, "thermal_conductivity": {"method": "Calculated by the harmonic theory of Allen and Feldman, in r²SCAN+rVV10 without spin, by our plane-wave PAW DFT code. That relaxed the cell's atoms again at its volume, to 0.003 eV/Å, and found its force constants by perturbation theory, at 500 eV and Γ. They were interpolated to 4×4×4 wavevectors, with the long-ranged forces of the Born charges. A mode's diffusivity sums its couplings to the others by the heat flux, and we gave that sum's delta function a Gaussian's standard deviation of 1.2 meV, which is four spacings of the lower half of the modes. The modes have Bose–Einstein statistics, and the structure is frozen at every temperature. Anharmonicity, the long free paths of sound waves, any electrons' heat and a film's interfaces are left out.", "known_error": "It usually reads low, and it failed its check on films. For about 55 bulk oxide glasses at room temperature, it gave a median 0.8 of the measured value, and 0.65 to 1.1 for eight in ten. About a quarter of those were measured as diffusivities, which we multiplied by our own heat capacities. For 19 oxide and nitride films the median was 0.8 too, but that range was 0.5 to 1.6, and it predicted the changes between one laboratory's films no better than assuming none. In–Zn and In–Ga–Zn oxides read 0.45 to 0.75, and no oxide of Hf or Zr could be checked. Other temperatures are nearly unchecked, and the cold values can be much lower still, as Si₃N₄'s was at 100 K.", "at_300_k_w_per_m_k": 1.06, "along_x_y_and_z_at_300_k_w_per_m_k": [1.03, 1.01, 1.13], "by_temperature_w_per_m_k": {"100 K": 0.467, "150 K": 0.69, "200 K": 0.854, "250 K": 0.972, "300 K": 1.06, "400 K": 1.17, "500 K": 1.23, "600 K": 1.27}}, "dielectric_response": {"method": "Perturbation theory in r²SCAN+rVV10 by our DFT code, on a shifted 2×2×2 mesh, with the ions' part from the harmonic modes at Γ. One soft mode can dominate that part in a cell.", "known_error": "These weren't themselves checked against measurements. In 356 oxide cells both constants were a median 2% above those of a method in VASP, whose static constant erred by about 25% against measured oxides. That one was 1.6 to 1.8 times too high for five of nine films with much La or Zr, and only 0.4 to 0.6 of the four highest measured constants, those of Nb₂O₅, SrTa₂O₆, LaLuO₃ and a bismuth borate.", "electronic_dielectric_constant": 5.42, "static_dielectric_constant": 26.3, "mean_born_charges_e": {"Hf": 5.61, "Nb": 6.54, "O": -2.64, "Ti": 5.22}}, "run_times": ["r²SCAN+rVV10 relaxation, perturbation theory with a field and Allen–Feldman sums in our DFT code (99 atoms): 537 s on 16 vCPUs (AMD EPYC)."]}